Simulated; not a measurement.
{"material": "amorphous Si₀.₅Zr₀.₅O₁.₄₅N₀.₃₆ on InAs", "family": "amorphous insulators on silicon, germanium and other cubic channels", "design": {"channel": "InAs", "host": "Zr", "guest": "Si", "share": 0.5, "nitrogen": 0.2}, "what": "one periodic stack of amorphous Si₀.₅Zr₀.₅O₁.₄₅N₀.₃₆ and InAs(001), with two interfaces", "formula": "In48Zr30As40N24O96Si30", "method": "A stack is periodic, with two abrupt interfaces on InAs(001), and has no native oxide, interlayer, hydrogen or fixed charge. Both of the channel's faces end in In. The insulator has just enough extra anions to take the electrons of the faces' cut bonds. The insulator was melted and quenched between the faces by the learned potential PET-MAD, with every mass set to 25 u, under restraints that keep the channel whole, its back bonds free of anions, the anions apart and the film unpolarised. Then r²SCAN relaxed it for up to about eight steps at one k-point, with the channel's inner planes held, and lined up the two sides by the potentials at their atoms. The insulator's edges are medians over 6 cells of the glass alone, which PET-MAD quenched and r²SCAN relaxed. They are from PBE0 with 1/ε∞ of exact exchange, in one snapshot of PET-MAD's zero-point and 300 K vibrations. The channel's edges are HSE06's at r²SCAN's lattice, with the valence edge raised as spin–orbit coupling raises r²SCAN's. The code is our DFT code, but for the channel's lattice and spin–orbit shift and the glass's ε∞, which are VASP's.", "check_against_measurements": {"summary": "This method failed its check, against internal photoemission from one group on 12 channels and photoemission from seven groups on silicon. Between channels, a change in the insulator's conduction edge over the channel's valence edge was 0.68 eV off (root mean square), where 0.5 was allowed and predicting no change gives 0.70. A change of insulator was 0.69 eV off for electrons, against 0.64, and 0.87 for holes, against 0.92. Without silica, both were about twice as far off as predicting no change. Against internal photoemission, the conduction edges of insulators other than silica lay 0.5 eV too low on silicon, on average, and 0.5 eV too high on germanium. Barriers for holes were 0.7 eV too high on average, and Al₂O₃'s and HfO₂'s on silicon 0.9 to 2.3 eV too high. Nine of the alloy channels weren't compared, SiGe among them. The channel's gap, which the barrier for electrons subtracts, is unchecked, as are the density, the permittivity and the bonds.", "properties": {}}, "caveats": ["The potential feels no long-range field, and it sets where the ions near the interface end up, and so the interface's dipole. Melting eight pairs again in r²SCAN moved their mean barriers by up to 0.7 eV, and the standard errors leave that out.", "A stack has a gap if r²SCAN gives it over 0.3 eV at its one k-point. The others are averaged in, and the mean is unsound if they are the majority.", "By our own rule, a cell is partly crystallised if its cations' strongest Bragg peak is over half a perfect crystal's. Glassy ones have 0.15 to 0.4 of it, and some lie between.", "The hybrid's gaps of these glasses can miss those of real films by about 2 eV either way. Silica's is 9.9 eV against a measured 8.9 (Afanas'ev and Stesmans, 2000)."], "this_stack": {"electron_barrier_ev": 3.892, "hole_barrier_ev": 1.63, "r2scan_gap_at_one_k_point_ev": 1.275}, "mean_of_all_stacks": {"electron_barrier_ev": 3.682, "hole_barrier_ev": 1.838, "percent_with_a_gap": 80.0}, "partly_crystallised": false, "strongest_bragg_peak_of_the_cations": 0.251, "mean_atom_of_the_channel_faces": {"bonds_to_insulator_anions": 2.188, "bonds_to_insulator_cations": 0.125, "bonds_along_the_face": 0.0, "share_with_under_four_bonds": 0.0}, "largest_force_left_ev_angstrom": 0.111, "quench_ps": 14.1, "structure_from_learned_potential": {"lattice_angstrom": [[12.219, 0.0, 0.0], [0.0, 12.219, 0.0], [0.0, 0.0, 33.733]], "sites_fractional": [["In", 0.9808, 0.9809, 0.4562], ["In", 0.2778, 0.2632, 0.4626], ["In", 0.9885, 0.4772, 0.4346], ["In", 0.2931, 0.7674, 0.4485], ["In", 0.5491, 0.02, 0.4489], ["In", 0.7715, 0.2613, 0.4532], ["In", 0.4943, 0.4691, 0.4497], ["In", 0.7746, 0.7757, 0.4517], ["As", 0.1476, 0.3645, 0.4064], ["As", 0.3813, 0.1242, 0.4144], ["As", 0.131, 0.8726, 0.4111], ["As", 0.3889, 0.6166, 0.4065], ["As", 0.6345, 0.3669, 0.4058], ["As", 0.8929, 0.1298, 0.4089], ["As", 0.6464, 0.8843, 0.4006], ["As", 0.8746, 0.6348, 0.4037], ["In", 0.0095, 0.2535, 0.3611], ["In", 0.2518, 0.0016, 0.3644], ["In", 0.0086, 0.7556, 0.3612], ["In", 0.2538, 0.5033, 0.361], ["In", 0.4982, 0.2469, 0.3626], ["In", 0.7651, 0.0154, 0.3598], ["In", 0.509, 0.7557, 0.3619], ["In", 0.7494, 0.503, 0.3612], ["As", 0.125, 0.125, 0.3169], ["As", 0.375, 0.375, 0.3169], ["As", 0.125, 0.625, 0.3169], ["As", 0.375, 0.875, 0.3169], ["As", 0.625, 0.125, 0.3169], ["As", 0.875, 0.375, 0.3169], ["As", 0.625, 0.625, 0.3169], ["As", 0.875, 0.875, 0.3169], ["In", 0.0, 0.0, 0.2717], ["In", 0.25, 0.25, 0.2717], ["In", 0.0, 0.5, 0.2717], ["In", 0.25, 0.75, 0.2717], ["In", 0.5, 0.0, 0.2717], ["In", 0.75, 0.25, 0.2717], ["In", 0.5, 0.5, 0.2717], ["In", 0.75, 0.75, 0.2717], ["As", 0.125, 0.375, 0.2264], ["As", 0.375, 0.125, 0.2264], ["As", 0.125, 0.875, 0.2264], ["As", 0.375, 0.625, 0.2264], ["As", 0.625, 0.375, 0.2264], ["As", 0.875, 0.125, 0.2264], ["As", 0.625, 0.875, 0.2264], ["As", 0.875, 0.625, 0.2264], ["In", 0.0, 0.25, 0.1811], ["In", 0.25, 0.0, 0.1811], ["In", 0.0, 0.75, 0.1811], ["In", 0.25, 0.5, 0.1811], ["In", 0.5, 0.25, 0.1811], ["In", 0.75, 0.0, 0.1811], ["In", 0.5, 0.75, 0.1811], ["In", 0.75, 0.5, 0.1811], ["As", 0.125, 0.125, 0.1358], ["As", 0.375, 0.375, 0.1358], ["As", 0.125, 0.625, 0.1358], ["As", 0.375, 0.875, 0.1358], ["As", 0.625, 0.125, 0.1358], ["As", 0.875, 0.375, 0.1358], ["As", 0.625, 0.625, 0.1358], ["As", 0.875, 0.875, 0.1358], ["In", 0.9977, 0.0016, 0.0907], ["In", 0.2589, 0.2422, 0.0895], ["In", 0.9886, 0.5133, 0.0929], ["In", 0.2366, 0.7632, 0.091], ["In", 0.4937, 0.01, 0.0885], ["In", 0.732, 0.2644, 0.0935], ["In", 0.4915, 0.5054, 0.0918], ["In", 0.7383, 0.765, 0.0899], ["As", 0.1227, 0.386, 0.053], ["As", 0.3877, 0.1417, 0.0379], ["As", 0.1173, 0.886, 0.0392], ["As", 0.3672, 0.6373, 0.0485], ["As", 0.5986, 0.3723, 0.0439], ["As", 0.8614, 0.1368, 0.0546], ["As", 0.6345, 0.9055, 0.0414], ["As", 0.8652, 0.6385, 0.0443], ["In", 0.9802, 0.2715, 0.0161], ["In", 0.2729, 0.9946, 0.9982], ["In", 0.9809, 0.7658, 0.9957], ["In", 0.2144, 0.5324, 0.0102], ["In", 0.5177, 0.284, 0.9735], ["In", 0.7482, 0.0748, 0.9937], ["In", 0.4925, 0.7762, 0.0105], ["In", 0.7519, 0.4839, 0.0104], ["O", 0.6313, 0.8928, 0.8339], ["Zr", 0.6227, 0.1409, 0.897], ["Si", 0.7782, 0.3255, 0.9466], ["O", 0.6022, 0.9166, 0.5014], ["N", 0.6076, 0.3381, 0.731], ["O", 0.7658, 0.4709, 0.7963], ["Zr", 0.6852, 0.9516, 0.7093], ["O", 0.5739, 0.4793, 0.5045], ["Si", 0.6402, 0.2108, 0.7482], ["Si", 0.9068, 0.5115, 0.6571], ["O", 0.2336, 0.5486, 0.6573], ["O", 0.8569, 0.3591, 0.9851], ["N", 0.1353, 0.8893, 0.6843], ["Zr", 0.1668, 0.8371, 0.8873], ["N", 0.6401, 0.6289, 0.7525], ["N", 0.0229, 0.2245, 0.7543], ["O", 0.299, 0.7559, 0.6793], ["N", 0.0891, 0.2347, 0.8974], ["O", 0.7685, 0.4709, 0.545], ["O", 0.1477, 0.2818, 0.8205], ["Zr", 0.5472, 0.5411, 0.9256], ["O", 0.1958, 0.3567, 0.7475], ["O", 0.8815, 0.4326, 0.6194], ["N", 0.6937, 0.2122, 0.9545], ["Si", 0.0079, 0.9219, 0.701], ["N", 0.432, 0.4158, 0.9392], ["Si", 0.9887, 0.6819, 0.6065], ["N", 0.6154, 0.5569, 0.5885], ["O", 0.436, 0.4375, 0.6887], ["N", 0.9801, 0.0333, 0.7275], ["O", 0.1093, 0.0142, 0.4954], ["Si", 0.4028, 0.1599, 0.5965], ["O", 0.5339, 0.469, 0.802], ["O", 0.8572, 0.9574, 0.9752], ["Si", 0.1093, 0.2888, 0.5472], ["O", 0.2484, 0.7291, 0.9375], ["Zr", 0.2711, 0.465, 0.6059], ["O", 0.2071, 0.5988, 0.5712], ["N", 0.7671, 0.0397, 0.6654], ["O", 0.9516, 0.791, 0.7935], ["Zr", 0.2622, 0.4611, 0.7103], ["O", 0.8565, 0.623, 0.8829], ["N", 0.9793, 0.6318, 0.5599], ["O", 0.2104, 0.9429, 0.5633], ["Zr", 0.7122, 0.6835, 0.6978], ["O", 0.2378, 0.3475, 0.6638], ["N", 0.6172, 0.2678, 0.8606], ["Zr", 0.9937, 0.5267, 0.7436], ["O", 0.1687, 0.2622, 0.5063], ["Zr", 0.9178, 0.4888, 0.5248], ["Si", 0.9479, 0.2205, 0.8863], ["O", 0.9226, 0.219, 0.8387], ["Zr", 0.6115, 0.796, 0.7876], ["Zr", 0.3691, 0.665, 0.5565], ["Si", 0.0251, 0.1571, 0.7096], ["Si", 0.7516, 0.5979, 0.7817], ["O", 0.3796, 0.8182, 0.5784], ["O", 0.9299, 0.2, 0.6764], ["O", 0.4885, 0.1469, 0.9369], ["O", 0.6921, 0.4351, 0.9503], ["O", 0.0562, 0.1813, 0.9749], ["Zr", 0.5176, 0.2839, 0.6805], ["O", 0.5522, 0.9296, 0.7465], ["O", 0.8687, 0.4018, 0.4718], ["N", 0.0023, 0.6094, 0.6478], ["Si", 0.2623, 0.2171, 0.6708], ["O", 0.5673, 0.6068, 0.6848], ["O", 0.7665, 0.8967, 0.5652], ["O", 0.4548, 0.6414, 0.8885], ["O", 0.907, 0.1063, 0.9054], ["O", 0.3016, 0.9215, 0.9054], ["O", 0.3503, 0.9596, 0.7063], ["O", 0.9183, 0.9935, 0.8177], ["O", 0.2272, 0.5183, 0.9427], ["Si", 0.1026, 0.9377, 0.5332], ["O", 0.2987, 0.1713, 0.6258], ["O", 0.2328, 0.3088, 0.9548], ["Zr", 0.8881, 0.7982, 0.5407], ["N", 0.0025, 0.9623, 0.5675], ["O", 0.5963, 0.1329, 0.7098], ["O", 0.0238, 0.4269, 0.7871], ["O", 0.3859, 0.6117, 0.6121], ["O", 0.8926, 0.1032, 0.6071], ["O", 0.6129, 0.3952, 0.6463], ["Si", 0.6401, 0.1964, 0.596], ["Zr", 0.9081, 0.134, 0.7869], ["O", 0.675, 0.1233, 0.4775], ["Zr", 0.4369, 0.0683, 0.7375], ["O", 0.1041, 0.8862, 0.8361], ["O", 0.9047, 0.765, 0.9407], ["O", 0.74, 0.2317, 0.6276], ["O", 0.0933, 0.6313, 0.9797], ["N", 0.7313, 0.6889, 0.8187], ["Zr", 0.7344, 0.019, 0.5216], ["Si", 0.2943, 0.4032, 0.9279], ["O", 0.8864, 0.7697, 0.6051], ["O", 0.516, 0.6768, 0.9592], ["Zr", 0.4718, 0.3763, 0.5434], ["O", 0.4369, 0.8437, 0.4674], ["N", 0.2973, 0.1748, 0.8675], ["Zr", 0.658, 0.4152, 0.8378], ["O", 0.6275, 0.3084, 0.5699], ["N", 0.6943, 0.8304, 0.6655], ["O", 0.0995, 0.7651, 0.6114], ["O", 0.7616, 0.1724, 0.7622], ["O", 0.0622, 0.1752, 0.5669], ["Si", 0.0998, 0.3203, 0.778], ["N", 0.8524, 0.8987, 0.4883], ["O", 0.2724, 0.7068, 0.5061], ["O", 0.3454, 0.554, 0.8309], ["O", 0.9423, 0.4462, 0.6968], ["Zr", 0.9027, 0.951, 0.9203], ["O", 0.3724, 0.3384, 0.8126], ["O", 0.5225, 0.1817, 0.6217], ["Zr", 0.1223, 0.6515, 0.5256], ["Si", 0.1553, 0.6358, 0.9362], ["Si", 0.6416, 0.8807, 0.8813], ["O", 0.5501, 0.1696, 0.7803], ["O", 0.6625, 0.0908, 0.5702], ["Si", 0.3974, 0.6704, 0.8445], ["O", 0.5245, 0.8837, 0.904], ["O", 0.9564, 0.9282, 0.654], ["O", 0.963, 0.8038, 0.7173], ["O", 0.7162, 0.9833, 0.8984], ["O", 0.2732, 0.9346, 0.6326], ["N", 0.757, 0.8356, 0.7465], ["O", 0.8608, 0.312, 0.9082], ["Si", 0.2738, 0.8838, 0.6807], ["Zr", 0.6552, 0.5982, 0.5312], ["O", 0.311, 0.7572, 0.862], ["O", 0.3792, 0.5001, 0.7566], ["Zr", 0.431, 0.1872, 0.8243], ["O", 0.4213, 0.3956, 0.6076], ["Si", 0.9755, 0.8791, 0.8274], ["O", 0.4071, 0.2276, 0.5561], ["O", 0.7868, 0.5713, 0.6634], ["O", 0.6238, 0.7098, 0.4718], ["Zr", 0.5101, 0.5306, 0.6358], ["Si", 0.8793, 0.7738, 0.754], ["O", 0.3876, 0.8753, 0.9765], ["Zr", 0.7961, 0.908, 0.6272], ["Si", 0.3282, 0.9309, 0.5877], ["Si", 0.5408, 0.7987, 0.4924], ["N", 0.8577, 0.6354, 0.7493], ["O", 0.8015, 0.6751, 0.5149], ["N", 0.0765, 0.6765, 0.8982], ["O", 0.922, 0.8263, 0.8697], ["N", 0.3776, 0.1988, 0.6987], ["O", 0.2516, 0.384, 0.8829], ["O", 0.1447, 0.1584, 0.6849], ["N", 0.6549, 0.5388, 0.8781], ["O", 0.0456, 0.5545, 0.4874], ["O", 0.0018, 0.3659, 0.5415], ["Zr", 0.0986, 0.9214, 0.6214], ["O", 0.1853, 0.3527, 0.5785], ["N", 0.1414, 0.5857, 0.7265], ["Si", 0.732, 0.6537, 0.8667], ["O", 0.8729, 0.113, 0.5287], ["O", 0.408, 0.0322, 0.5827], ["O", 0.5172, 0.7183, 0.5309], ["O", 0.3712, 0.4999, 0.5442], ["Si", 0.9567, 0.0956, 0.5652], ["O", 0.2365, 0.1, 0.9472], ["Si", 0.1497, 0.2042, 0.9434], ["Si", 0.9434, 0.7118, 0.8984], ["Si", 0.1959, 0.2695, 0.8646], ["Zr", 0.1477, 0.6768, 0.6773], ["Zr", 0.4039, 0.7868, 0.9218], ["Zr", 0.543, 0.4958, 0.7351], ["Zr", 0.3663, 0.0714, 0.9046], ["Si", 0.8357, 0.1477, 0.648], ["O", 0.6937, 0.7609, 0.8929], ["O", 0.3549, 0.092, 0.7858], ["O", 0.0638, 0.9198, 0.9222], ["O", 0.4129, 0.3488, 0.4839], ["O", 0.4771, 0.7212, 0.8117], ["O", 0.4954, 0.075, 0.8645], ["Si", 0.3987, 0.462, 0.8028], ["O", 0.0675, 0.8113, 0.5202], ["Zr", 0.7231, 0.4278, 0.603]]}, "structure_after_r2scan": {"lattice_angstrom": [[12.219, 0.0, 0.0], [0.0, 12.219, 0.0], [0.0, 0.0, 33.733]], "sites_fractional": [["In", 0.9741, 0.9741, 0.458], ["In", 0.2741, 0.2549, 0.4637], ["In", 0.9827, 0.4659, 0.4359], ["In", 0.2845, 0.7649, 0.4512], ["In", 0.5432, 0.009, 0.4497], ["In", 0.7608, 0.2537, 0.4539], ["In", 0.4876, 0.4686, 0.4541], ["In", 0.7662, 0.7649, 0.4538], ["As", 0.145, 0.3592, 0.4069], ["As", 0.3785, 0.1181, 0.4147], ["As", 0.1258, 0.8692, 0.4113], ["As", 0.3824, 0.6132, 0.4087], ["As", 0.6273, 0.3671, 0.4071], ["As", 0.8888, 0.1261, 0.4102], ["As", 0.6438, 0.8776, 0.4007], ["As", 0.8719, 0.6271, 0.4054], ["In", 0.0059, 0.2495, 0.3619], ["In", 0.2487, 0.9982, 0.365], ["In", 0.0039, 0.7501, 0.3623], ["In", 0.2501, 0.5003, 0.362], ["In", 0.496, 0.2447, 0.3638], ["In", 0.7618, 0.0123, 0.361], ["In", 0.5039, 0.7501, 0.3634], ["In", 0.7455, 0.4991, 0.3621], ["As", 0.125, 0.125, 0.3169], ["As", 0.375, 0.375, 0.3169], ["As", 0.125, 0.625, 0.3169], ["As", 0.375, 0.875, 0.3169], ["As", 0.625, 0.125, 0.3169], ["As", 0.875, 0.375, 0.3169], ["As", 0.625, 0.625, 0.3169], ["As", 0.875, 0.875, 0.3169], ["In", 0.0, 0.0, 0.2717], ["In", 0.25, 0.25, 0.2717], ["In", 0.0, 0.5, 0.2717], ["In", 0.25, 0.75, 0.2717], ["In", 0.5, 0.0, 0.2717], ["In", 0.75, 0.25, 0.2717], ["In", 0.5, 0.5, 0.2717], ["In", 0.75, 0.75, 0.2717], ["As", 0.125, 0.375, 0.2264], ["As", 0.375, 0.125, 0.2264], ["As", 0.125, 0.875, 0.2264], ["As", 0.375, 0.625, 0.2264], ["As", 0.625, 0.375, 0.2264], ["As", 0.875, 0.125, 0.2264], ["As", 0.625, 0.875, 0.2264], ["As", 0.875, 0.625, 0.2264], ["In", 0.0, 0.25, 0.1811], ["In", 0.25, 0.0, 0.1811], ["In", 0.0, 0.75, 0.1811], ["In", 0.25, 0.5, 0.1811], ["In", 0.5, 0.25, 0.1811], ["In", 0.75, 0.0, 0.1811], ["In", 0.5, 0.75, 0.1811], ["In", 0.75, 0.5, 0.1811], ["As", 0.125, 0.125, 0.1358], ["As", 0.375, 0.375, 0.1358], ["As", 0.125, 0.625, 0.1358], ["As", 0.375, 0.875, 0.1358], ["As", 0.625, 0.125, 0.1358], ["As", 0.875, 0.375, 0.1358], ["As", 0.625, 0.625, 0.1358], ["As", 0.875, 0.875, 0.1358], ["In", 0.0004, 0.9992, 0.09], ["In", 0.2598, 0.2408, 0.0892], ["In", 0.9891, 0.5127, 0.0922], ["In", 0.2387, 0.7604, 0.0903], ["In", 0.4941, 0.0096, 0.088], ["In", 0.7337, 0.2624, 0.0927], ["In", 0.4935, 0.5034, 0.0912], ["In", 0.7407, 0.762, 0.0892], ["As", 0.1233, 0.3844, 0.0526], ["As", 0.3882, 0.1404, 0.0377], ["As", 0.1184, 0.8816, 0.0387], ["As", 0.3688, 0.6338, 0.0476], ["As", 0.5966, 0.3663, 0.0432], ["As", 0.8626, 0.1325, 0.0542], ["As", 0.637, 0.9044, 0.0414], ["As", 0.8656, 0.6355, 0.0428], ["In", 0.9819, 0.2678, 0.0156], ["In", 0.2736, 0.9902, 0.9983], ["In", 0.9806, 0.7652, 0.994], ["In", 0.2162, 0.5286, 0.009], ["In", 0.5249, 0.2819, 0.9699], ["In", 0.7516, 0.067, 0.9929], ["In", 0.4951, 0.7741, 0.0101], ["In", 0.7522, 0.478, 0.0101], ["O", 0.6281, 0.8843, 0.8346], ["Zr", 0.6266, 0.1325, 0.8963], ["Si", 0.7791, 0.3174, 0.9465], ["O", 0.6016, 0.904, 0.5008], ["N", 0.6002, 0.329, 0.7311], ["O", 0.7668, 0.4646, 0.7961], ["Zr", 0.6822, 0.9412, 0.7097], ["O", 0.5887, 0.4559, 0.504], ["Si", 0.6324, 0.202, 0.7491], ["Si", 0.9002, 0.494, 0.6592], ["O", 0.2205, 0.5392, 0.6607], ["O", 0.8564, 0.3537, 0.9854], ["N", 0.1288, 0.88, 0.6845], ["Zr", 0.1653, 0.831, 0.887], ["N", 0.6352, 0.6187, 0.7524], ["N", 0.015, 0.2142, 0.7552], ["O", 0.2878, 0.7413, 0.6822], ["N", 0.0883, 0.2252, 0.8985], ["O", 0.7655, 0.4656, 0.5496], ["O", 0.1472, 0.2648, 0.8207], ["Zr", 0.5463, 0.5371, 0.9254], ["O", 0.1879, 0.345, 0.7485], ["O", 0.8773, 0.4126, 0.6222], ["N", 0.6968, 0.203, 0.9548], ["Si", 0.0012, 0.913, 0.7006], ["N", 0.4314, 0.4107, 0.9373], ["Si", 0.9806, 0.6666, 0.6078], ["N", 0.6069, 0.5486, 0.5902], ["O", 0.4272, 0.4267, 0.6889], ["N", 0.9728, 0.0228, 0.7277], ["O", 0.1069, 0.9981, 0.4963], ["Si", 0.3937, 0.1494, 0.5959], ["O", 0.5301, 0.4578, 0.8025], ["O", 0.86, 0.9458, 0.9758], ["Si", 0.1048, 0.2751, 0.5472], ["O", 0.2474, 0.7243, 0.9383], ["Zr", 0.2555, 0.4493, 0.6108], ["O", 0.2046, 0.5698, 0.5683], ["N", 0.7604, 0.0283, 0.6642], ["O", 0.9506, 0.7825, 0.7928], ["Zr", 0.2539, 0.4512, 0.7125], ["O", 0.8559, 0.6146, 0.8818], ["N", 0.9719, 0.6169, 0.5609], ["O", 0.2048, 0.921, 0.564], ["Zr", 0.7069, 0.6691, 0.6972], ["O", 0.2307, 0.3371, 0.6644], ["N", 0.6357, 0.2649, 0.8646], ["Zr", 0.984, 0.5119, 0.7473], ["O", 0.1547, 0.258, 0.5038], ["Zr", 0.912, 0.4712, 0.5269], ["Si", 0.9478, 0.2115, 0.8874], ["O", 0.922, 0.2083, 0.8398], ["Zr", 0.6079, 0.7889, 0.788], ["Zr", 0.3622, 0.6539, 0.5567], ["Si", 0.0168, 0.1471, 0.7101], ["Si", 0.747, 0.5911, 0.7816], ["O", 0.3833, 0.8059, 0.5804], ["O", 0.9208, 0.1898, 0.6775], ["O", 0.4908, 0.1409, 0.9369], ["O", 0.6901, 0.4249, 0.9505], ["O", 0.0625, 0.1727, 0.9772], ["Zr", 0.5105, 0.2724, 0.6809], ["O", 0.5482, 0.9188, 0.7464], ["O", 0.8627, 0.3903, 0.473], ["N", 0.9917, 0.5953, 0.6496], ["Si", 0.2548, 0.2057, 0.6713], ["O", 0.5614, 0.5961, 0.6843], ["O", 0.7625, 0.8883, 0.5654], ["O", 0.4541, 0.6369, 0.8885], ["O", 0.9056, 0.0982, 0.9072], ["O", 0.3007, 0.9143, 0.9052], ["O", 0.346, 0.9463, 0.7057], ["O", 0.9131, 0.9837, 0.8188], ["O", 0.2272, 0.5126, 0.9417], ["Si", 0.0965, 0.9221, 0.5341], ["O", 0.2908, 0.1617, 0.626], ["O", 0.2338, 0.3029, 0.9547], ["Zr", 0.8816, 0.7856, 0.5416], ["N", 0.9969, 0.9501, 0.5683], ["O", 0.5893, 0.1233, 0.7106], ["O", 0.0198, 0.4138, 0.7909], ["O", 0.3694, 0.5941, 0.6118], ["O", 0.8903, 0.1025, 0.607], ["O", 0.598, 0.384, 0.6458], ["Si", 0.6328, 0.1879, 0.5962], ["Zr", 0.9014, 0.1244, 0.7878], ["O", 0.6702, 0.1125, 0.4771], ["Zr", 0.4311, 0.0549, 0.7367], ["O", 0.1021, 0.8797, 0.8359], ["O", 0.9017, 0.7553, 0.9399], ["O", 0.7303, 0.222, 0.6288], ["O", 0.0936, 0.627, 0.9796], ["N", 0.7274, 0.6813, 0.8187], ["Zr", 0.7312, 0.0088, 0.522], ["Si", 0.2933, 0.3966, 0.927], ["O", 0.8797, 0.7564, 0.6054], ["O", 0.514, 0.6728, 0.9593], ["Zr", 0.4696, 0.3667, 0.5438], ["O", 0.4304, 0.8397, 0.4688], ["N", 0.295, 0.1656, 0.8689], ["Zr", 0.6594, 0.4091, 0.8377], ["O", 0.6217, 0.3011, 0.5707], ["N", 0.6917, 0.8184, 0.6668], ["O", 0.0932, 0.7477, 0.6121], ["O", 0.7536, 0.1638, 0.7636], ["O", 0.0641, 0.1579, 0.5655], ["Si", 0.0933, 0.3073, 0.7796], ["N", 0.8473, 0.8886, 0.4889], ["O", 0.2611, 0.7046, 0.5084], ["O", 0.3433, 0.5445, 0.8321], ["O", 0.9345, 0.4326, 0.7], ["Zr", 0.9007, 0.9416, 0.92], ["O", 0.3667, 0.3288, 0.8126], ["O", 0.5138, 0.1715, 0.6211], ["Zr", 0.1144, 0.6357, 0.5267], ["Si", 0.1551, 0.6301, 0.9358], ["Si", 0.6405, 0.872, 0.8819], ["O", 0.5409, 0.1615, 0.7809], ["O", 0.6584, 0.084, 0.5699], ["Si", 0.3945, 0.6624, 0.8447], ["O", 0.5233, 0.881, 0.9046], ["O", 0.951, 0.918, 0.6535], ["O", 0.9576, 0.7931, 0.7162], ["O", 0.7184, 0.9719, 0.8989], ["O", 0.2681, 0.9174, 0.6332], ["N", 0.7541, 0.8295, 0.7479], ["O", 0.8662, 0.305, 0.9096], ["Si", 0.2668, 0.8699, 0.6815], ["Zr", 0.6452, 0.5854, 0.5325], ["O", 0.3077, 0.7489, 0.8621], ["O", 0.3726, 0.4913, 0.7576], ["Zr", 0.4152, 0.1733, 0.8222], ["O", 0.4085, 0.3898, 0.6037], ["Si", 0.9735, 0.8701, 0.8269], ["O", 0.4002, 0.2174, 0.5555], ["O", 0.7762, 0.5496, 0.6632], ["O", 0.6115, 0.6982, 0.4693], ["Zr", 0.4987, 0.5212, 0.6356], ["Si", 0.8758, 0.7652, 0.7537], ["O", 0.3884, 0.8719, 0.9765], ["Zr", 0.7895, 0.8959, 0.6274], ["Si", 0.3236, 0.9152, 0.5884], ["Si", 0.535, 0.7885, 0.4924], ["N", 0.8522, 0.6274, 0.7489], ["O", 0.7875, 0.6695, 0.5159], ["N", 0.0765, 0.6707, 0.8979], ["O", 0.9213, 0.8172, 0.8693], ["N", 0.3709, 0.1876, 0.6989], ["O", 0.2473, 0.3755, 0.8825], ["O", 0.137, 0.1498, 0.6857], ["N", 0.6543, 0.5316, 0.8785], ["O", 0.0381, 0.5394, 0.4888], ["O", 0.9938, 0.3488, 0.545], ["Zr", 0.0939, 0.9056, 0.6215], ["O", 0.1856, 0.337, 0.5773], ["N", 0.1298, 0.5733, 0.7295], ["Si", 0.7305, 0.6459, 0.8666], ["O", 0.8713, 0.1007, 0.5284], ["O", 0.3961, 0.0218, 0.5823], ["O", 0.5129, 0.7102, 0.531], ["O", 0.4003, 0.5098, 0.5332], ["Si", 0.9539, 0.0842, 0.5656], ["O", 0.2403, 0.0934, 0.9475], ["Si", 0.152, 0.1967, 0.9441], ["Si", 0.9426, 0.703, 0.8977], ["Si", 0.1931, 0.2593, 0.8653], ["Zr", 0.1337, 0.6674, 0.6811], ["Zr", 0.4019, 0.7808, 0.9217], ["Zr", 0.536, 0.4866, 0.7351], ["Zr", 0.37, 0.0634, 0.9051], ["Si", 0.8289, 0.1383, 0.648], ["O", 0.6916, 0.7521, 0.8935], ["O", 0.3444, 0.0756, 0.7844], ["O", 0.0619, 0.911, 0.923], ["O", 0.4107, 0.3369, 0.484], ["O", 0.4734, 0.7131, 0.8118], ["O", 0.4952, 0.0754, 0.8634], ["Si", 0.3952, 0.4524, 0.8036], ["O", 0.0567, 0.7971, 0.5212], ["Zr", 0.7181, 0.4196, 0.6063]]}, "definitions": "The barrier for holes is the channel's valence edge less the insulator's, and that for electrons is the insulator's conduction edge less the channel's. By our own rule, the glass's valence edge passes over one filled level for every 20 anions, which in oxides usually puts it 0.2 to 0.7 eV under the highest, and with nitrogen can put it further. Its conduction edge passes over up to as many empty levels that are spread over fewer than ten atoms.", "run_times": ["r²SCAN and HSE06 on the channel's crystal in our DFT code (8 atoms): 52 s on 16 vCPUs (AMD EPYC).", "melt, quench and vibrations of the glass with PET-MAD, 6 runs (107 atoms): 1,983 to 2,077 s each on 4 vCPUs (AMD EPYC).", "r²SCAN relaxation of the glass in our DFT code, 6 runs (107 atoms): 164 to 730 s each on 16 vCPUs (AMD EPYC, Intel Xeon).", "levels of the glass in our DFT code, once with HSE06 and twice with dielectric-dependent PBE0, 6 runs (107 atoms): 337 to 569 s each on 16 vCPUs (Intel Xeon).", "melt and quench of the insulator on the channel with PET-MAD, 10 runs (268 atoms): 1,039 to 1,784 s each on 16 vCPUs (AMD EPYC).", "r²SCAN relaxation of the stack in our DFT code, 10 runs (268 atoms): 367 to 1,084 s each on 16 vCPUs (AMD EPYC, Intel Xeon)."]}